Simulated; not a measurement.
{"formula": "Y2Pt4CuGe3", "space_group": "P-4m2", "property": "electric field gradients and quadrupole couplings", "method": {"name": "r²SCAN", "program": "dft", "known_error": "In our tests on 74 crystals, 83 quadrupole couplings of various elements lay typically 10% from the measured ones, and within 25% four times in five, though small ones can be far off."}, "notes": ["Spin–orbit coupling is left out, which can move the gradients at and beside Pt. In our tests it moved some heavy elements' by next to nothing, and Bi's in Bi₂Se₃ by over half."], "caution": "Some of these results are doubtful; see the notes after them.", "values": {"sites": null}, "structure": {"cell": {"a": 4.222, "c": 10.149}, "sites": [["Y", "2g", 0, 0.5, 0.2587], ["Pt", "1a", 0, 0, 0], ["Pt", "1b", 0.5, 0.5, 0], ["Pt", "2g", 0, 0.5, 0.6307], ["Cu", "1c", 0.5, 0.5, 0.5], ["Ge", "1d", 0, 0, 0.5], ["Ge", "2g", 0, 0.5, 0.8653]], "relaxed_in": "r²SCAN", "starting_structure": "a calculated one from the Alexandria database"}, "ground_state": {"method": "r²SCAN", "program": "dft", "energy_above_hull_meV_per_atom": 20, "magnetic_order": "none"}, "notes_on_the_results": {"notes": ["The gradients are for atoms at rest. Vzz is the tensor's principal value of largest size, in 10²¹ V/m², and η its asymmetry. A site's number counts its element's sites in the structure's order. None is given as a value, since a gradient at Pt didn't settle.", "The gradient at Pt1 didn't settle, since its Vzz of about +0.17 changes by 0.20 on a coarser mesh of k-points.", "The gradient at Pt2 didn't settle, since its Vzz of about +0.09 changes by 0.37 on a coarser mesh of k-points.", "At Pt3, Vzz = +18.6 at right angles to c and η = 0.89.", "By Löwdin's projections, Pt3's d orbitals hold 9.04 electrons, and dxy + dx²−y² − (dxz + dyz)/2 − dz² is −0.09, with z along the axis of Vzz. These counts move charge from anions to cations, so they compare only between sites with like neighbours, and to about 0.03 electron. A positive imbalance makes Vzz more positive, but uneven p orbitals, which aren't counted, often outweigh it.", "Vzz at other sites: Y +2.00, Cu +1.70, Ge1 +0.70, Ge2 −3.75.", "At another element's site that isn't called unsure, a coarser mesh of k-points may change the gradient by up to a quarter, or by 0.04 × 10²¹ V/m² where it is small."]}, "run_times": {"this_property": ["r²SCAN single point with electric field gradients (10 atoms, 2,250 k-points, 800 eV cutoff): 84 s on 16 vCPUs (AMD EPYC).", "r²SCAN single point with electric field gradients (10 atoms, 1,024 k-points, 800 eV cutoff): 2.6 min on 4 vCPUs (AMD EPYC).", "r²SCAN single point (10 atoms, 486 k-points): 48 s on 4 vCPUs (AMD EPYC).", "Together these used 36 vCPU-minutes."]}}